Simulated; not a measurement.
{"formula": "CoPd2Te6", "space_group": "C2/m", "property": "electric field gradients and quadrupole couplings", "method": {"name": "r²SCAN+rVV10", "program": "our DFT code", "known_error": "In our tests on 74 crystals, 83 quadrupole couplings of various elements lay typically 10% from the measured ones, and within 25% four times in five, though small ones can be far off."}, "notes": ["The gradients are for atoms at rest. Vzz is the tensor's principal value of largest size. A coupling is the size of eQVzz/h, for the isotope's tabulated quadrupole moment Q (Stone, IAEA, INDC(NDS)-0833, 2021). A site's number counts its element's sites in the structure's order.", "Spin–orbit coupling is left out, which can move the gradients at and beside Te. In our tests it moved some heavy elements' by next to nothing, and Bi's in Bi₂Se₃ by over half.", "The gradient at Pd is what is left of large parts that cancel. In our repeats of gradients over 0.3 × 10²¹ V/m² that passed our other checks, our DFT code's and VASP's sizes differed by over a quarter at 3 of 36 sites of Pd and 12 of 55 of Pt."], "caution": "Some of these results are doubtful; see the notes after them.", "structure": {"cell": {"a": 12.552, "b": 3.952, "c": 8.682, "beta": 94.02}, "sites": [["Co", "2a", 0, 0, 0], ["Pd", "4i", 0.3353, 0, 0.67], ["Te", "4i", 0.1342, 0, 0.5321], ["Te", "4i", 0.189, 0, 0.1256], ["Te", "4i", 0.4684, 0, 0.1818]], "relaxed_in": "r²SCAN+rVV10", "starting_structure": "a calculated one from the Alexandria database"}, "values": {"sites": {"Co": {"Vzz_1e21_V_per_m2": 2.02, "asymmetry": 0.52, "Vzz_axis": "at 51° to its shortest bond (to Te)", "isotope": "59Co", "quadrupole_coupling_size_MHz": 20.5, "highest_NQR_line_MHz": 4.27}, "Pd": {"Vzz_1e21_V_per_m2": 2.29, "asymmetry": 0.25, "isotope": "105Pd", "quadrupole_coupling_size_MHz": 36.5, "highest_NQR_line_MHz": 10.8}, "Te1": {"Vzz_1e21_V_per_m2": 9.29, "asymmetry": 0.06}, "Te2": {"Vzz_1e21_V_per_m2": -15.7, "asymmetry": 0.82}, "Te3": {"Vzz_1e21_V_per_m2": 13.8, "asymmetry": 0.85}}}, "ground_state": {"method": "r²SCAN+rVV10", "program": "our DFT code", "energy_above_hull_meV_per_atom": 11, "magnetic_order": "none"}, "notes_on_the_results": {"notes": ["By Löwdin's projections, Co's d orbitals hold 7.99 electrons, and dxy + dx²−y² − (dxz + dyz)/2 − dz² is +0.01, with z along the axis of Vzz. These counts move charge from anions to cations, so they compare only between sites with like neighbours, and to about 0.03 electron. A positive imbalance makes Vzz more positive, but uneven p orbitals, which aren't counted, often outweigh it.", "At Pd, Te1, Te2 and Te3, a coarser mesh of k-points may change the gradient by up to a quarter, or by 0.04 × 10²¹ V/m² where it is small.", "Where the asymmetry is near 1, Vzz's sign and axis say little.", "The remaining notes are on the crystal's structure and ground state.", "The crystal lies 11 meV per atom above another structure of this formula, one built by analogy with a form of Pd₂AuTe₆, in space group P-31m."]}, "run_times": {"this_property": ["Our DFT code, r²SCAN+rVV10 single point with electric field gradients, 2 runs (9 atoms): 39 s (960 k-points) and 67 s (2,058 k-points) on 16 vCPUs (Intel Xeon).", "Our DFT code, r²SCAN+rVV10 single point (9 atoms, 432 k-points): 26 s on 16 vCPUs (Intel Xeon).", "Together these used 35 vCPU-minutes."]}}